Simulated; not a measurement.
{"formula": "MgNiSn2", "space_group": "Cmmm", "property": "optical response and colour of a metal", "method": {"name": "r²SCAN", "program": "dft", "known_error": "In our tests on 21 metals, its reflectance near 633 nm missed the measured one by 4 percentage points in the median, but by 19 to 28 in copper, TiN and AuAl₂, and in an earlier test by 38 in VN."}, "notes": ["The spectrum is that of independent particles, without local fields or spin–orbit coupling. The free electrons' damping isn't calculated, but taken as 0.1 eV. The transitions between bands are smeared by 0.1 eV, and their lifetimes, which would smooth peaks and dips, are left out.", "A reflectance is a flat surface's at normal incidence, and the colour is that of its mirror reflection in daylight. They and ε are means over polarisations. The film is free-standing and has that mean ε, and the sunlight is AM1.5G. The sphere is far smaller than the wavelength, and a value for a range is a mean over photon energy. The dip is the lowest clear local minimum from 390 to 750 nm, and its place is only rough.", "The lowest plasmon is taken as the first energy at which ε₁ rises through zero with an ε₂ under 2, or under 5 if that zero is sharp. The strongest peak of energy loss can lie far higher. Over 8 eV ε₁ often grazes zero, so the plasmon can be many eV wide, and another zero could have counted. Its energy hasn't been tested against measurement.", "The remaining notes are on the crystal's structure and ground state.", "r²SCAN puts grey tin, the reference for Sn, about 0.1 eV per atom too far below white tin, the metal (against the real difference in Mehl et al., arXiv:2010.07168). So a metal's formation energy can be about 0.1 eV too high for each Sn atom, as our fit to measured intermetallics also finds, with a wide scatter. That changes its energy above the hull only where elemental Sn is a competing phase."], "values": {"unscreened_plasma_energy_of_free_electrons_eV": 4.97, "least_unscreened_plasma_energy_over_polarisations_eV": 3.76, "polarisation_of_plasmon_and_onset": "along a", "lowest_plasmon_eV": 13.81, "interband_onset_eV": null, "reflectance_percent": {"450 nm": 60, "550 nm": 55, "633 nm": 55, "650 nm": 55}, "permittivity_at_633_nm": {"ε1": 1.2, "ε2": 24}, "dip_in_reflectance": {"wavelength_nm": 580, "reflectance_percent": 54}, "interband_ε2": {"0.5 eV": 26, "0.75 eV": 23, "1 eV": 24, "1.25 eV": 27, "1.5 eV": 27, "2 eV": 23, "3 eV": 20, "5 eV": 5.9}, "colour_CIELAB": {"L*": 79, "a*": 2, "b*": -4, "C*": 5}, "sunlight_absorbed_by_an_opaque_piece_percent": 40, "daylight_through_a_10_nm_film_percent": 19, "width_of_hyperbolic_range_eV": 0.01, "absorption_of_a_small_sphere_in_water_um2_per_um3": {"400 to 700 nm": 11, "700 to 1350 nm": 5.2}, "mean_interband_ε2_from_800_to_2500_nm": 25}, "structure": {"cell": {"a": 4.582, "b": 11.903, "c": 3.102}, "sites": [["Mg", "2a", 0, 0, 0], ["Ni", "2c", 0.5, 0, 0.5], ["Sn", "4i", 0, 0.327, 0]], "relaxed_in": "r²SCAN", "starting_structure": "a calculated one from the Alexandria database"}, "ground_state": {"method": "r²SCAN", "program": "dft", "energy_above_hull_meV_per_atom": 87, "magnetic_order": "none"}, "notes_on_the_results": {"notes": ["The free electrons' plasma energy is 4.97 eV (5.6 along a, 3.8 along b and 5.4 along c). The plasmon is given for light polarised along a, where the crystal conducts best. That polarisation's ε₁ first rises through zero at 2.10 eV, but with an ε₂ of 16 that is too damped to count as a plasmon. The lowest zero that is sharp, or has little loss, is the plasmon at 13.81 eV.", "Up to 8 eV, the mean ε₂ of the transitions between bands has local peaks of 27 at 1.4 eV and 25 at 2.6 eV. For light polarised along a, the ε₂ of the transitions between bands is already over 1 at 0.3 eV, the lowest energy that is looked at, so no onset is given. A clear window, in which it stays under 1 just above the plasmon, is looked for only where the plasmon lies under 5 eV.", "At 633 nm, by axis, ε is −2.0 + 17i along a, −4.3 + 35i along b and 9.9 + 19i along c. Depending on the polarisation, it reflects 53% along a, 64% along b and 48% along c, a contrast of 16 points.", "The absorption of a small sphere of it in water has no strong, clear peak between 0.5 and 5 eV, but rises to 79 μm² per μm³ by 5 eV. The sphere's plasmon needs ε₁ near −3.5 and a small ε₂.", "From 0.61 eV to 2.43 eV, ε₁ is negative for one polarisation and positive for another, and that is the widest of several such stretches. But to count as hyperbolic it has to be larger in size than ε₂ in both, and no such range is 0.05 eV wide. Within that stretch it comes nearest at 0.84 eV, where ε is −27 + 26i along a, 22 + 21i along b and −19 + 35i along c.", "The remaining notes are on the crystal's structure and ground state.", "The crystal's relaxation began in space group Cmcm with 8 atoms in the primitive cell, and ended within 0.03 Å of the higher symmetry of space group Cmmm."]}, "run_times": {"this_property": ["r²SCAN single point with independent-particle optics (4 atoms, 672 k-points, 336-point k-mesh for the optics, 59 bands, k·p interpolation between the k-points): 56 s on 4 vCPUs (Intel Xeon)."]}}